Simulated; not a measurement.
{"material": "amorphous SiO₂/largely crystalline HfO₂ with an oxide layer of 75% Al and 25% Lu", "family": "dipole layers between amorphous silica and largely crystalline hafnia", "design": {"dopant": "Al", "codopant": "Lu", "share": 25}, "added_cations_1e14_per_cm2": {"Al": 5.44, "Lu": 1.81}, "method": "Learned potentials made this structure. NEP89 quenched the two films, and PET-MAD relaxed them, and then, with every mass set to 25 u, melted the middle of the stack at 5000 K, held it at 3200 K for 4.5 ps, cooled it to 1400 K in 9 ps and then to 100 K, and relaxed it. r²SCAN at 500 eV (PAW, Γ point, dipole correction) then relaxed it for up to 12 steps, towards 0.12 eV/Å. Atoms tagged 0 stayed where the potentials put them, and those tagged 2 moved as one body. The undoped stacks' and crystalline oxides' values were calculated beforehand in the DFT code, with the same PAW files. A threshold shift is the vacuum step of a blank, which is the same stack with a layer of HfO₂, less this stack's.", "check_against_measurements": "This method missed its check: for six elements, differences between mean shifts were 0.32 V off, where 0.25 was allowed and predicting no change gives 0.44. That supports a large change's direction, and not its size. The other quantities are unchecked. Measured with Al alone, in other stacks: +40 mV for each 10¹⁴/cm² (Suarez-Segovia et al., IEEE Electron Device Letters), and +0.12 V for 0.56 nm of its oxide (Zheng et al., IEEE Transactions on Electron Devices, 2022). No measured shift was compared for Lu.", "limits": "There is no silicon channel, gate metal or fixed charge, and the layer was put at the interface by hand. The potentials have no explicit long-range electrostatics. PET-MAD's energies favour large dipoles more than r²SCAN's do, so it probably exaggerates differences between layers. The slab's free faces can set its gap. The melt's height is fixed by an assumed volume for each oxide, which the added thickness mostly repeats.", "note": "This is one small glass. Its step scatters from glass to glass by 0.6 to 1.2 V, depending on the layer, so only the mean of many is a prediction. A state's shares are as the DFT code divides it among the atoms, and another division would give other shares.", "zero_of_the_shifts": "The blank only adds HfO₂ to HfO₂, which should shift nothing, yet its vacuum step lies 0.26 ± 0.05 V from that of the stack with no layer, for an unknown cause. So the zero of these shifts is unsure by about that much, and those from the blank were mostly more negative than the measured ones. This layer's mean shift is negative from the blank and positive from the stack with no layer, so the calculation doesn't show which way it moves a threshold.", "threshold_shift_of_all_cells_V": {"mean": -0.041, "standard_error": 0.077, "cells": 127, "mean_from_the_stack_with_no_layer": 0.223}, "r2SCAN": {"vacuum_step_hafnia_less_silica_eV": -1.181, "slab_gap_eV": 4.283, "highest_filled_state_shares": {"O": 0.93, "Si": 0.01, "Hf": 0.01, "Al": 0.03, "Lu": 0.02}, "lowest_empty_state_shares": {"O": 0.4, "Si": 0.0, "Hf": 0.6, "Al": 0.0, "Lu": 0.0}, "threshold_shift_V": -0.822, "largest_force_left_eV_per_angstrom": 0.885, "dopants": {"Al": {"effective_coordination_number": 3.88, "oxygen_bond_angstrom": 1.773, "share_of_its_oxygens_on_Si": 0.36, "share_of_its_oxygens_on_Hf": 0.68}, "Lu": {"effective_coordination_number": 4.66, "oxygen_bond_angstrom": 2.199, "share_of_its_oxygens_on_Si": 0.4, "share_of_its_oxygens_on_Hf": 0.5}}, "Si_O_Si_bridges": 42, "oxygens_on_one_Si": 11, "O_O_bonds": 0}, "structure_from_the_learned_potentials": {"cell_angstrom": [10.5, 10.5, 29.0], "elements": "O O Si O Si Si Si O O O O Si O O O O O O O Si O Si O Si O Si Si O O Si O Si O O O O O Si O O Si O Si Si O O Si O O O O Si Si O O O Si O Si O O O O O O O O Si O Si Si O Hf O O Hf O Hf O O Hf O Hf O O O O O Hf Hf O O Hf O O O O Hf O O Hf O O O O O O O Hf Hf O O O O Hf O Hf O Hf Hf O O Hf Hf Hf O O Hf O O Hf O Hf O O O O Hf O Hf O O O O O Al O O O O Al O Lu Lu O Al O O O Al Al Al O O", "tags": "01110001101101101001010101101101101111000100010111111011000110001001110122111111122221211221121121211211112212212122222112221121222221112211212111111111111111111111", "positions_angstrom": [[1.367, 3.552, 9.21], [3.372, 5.141, 10.424], [6.879, 4.851, 9.735], [4.728, 1.422, 12.362], [2.68, 0.043, 7.415], [1.785, 3.06, 7.714], [7.221, 2.867, 6.099], [4.322, 6.554, 12.584], [9.202, 10.411, 10.854], [1.906, 1.447, 7.647], [7.64, 8.406, 11.499], [3.423, 7.915, 12.427], [5.672, 4.278, 8.802], [10.344, 9.939, 15.451], [1.896, 7.353, 12.186], [3.459, 10.0, 8.761], [4.889, 0.647, 16.464], [0.466, 3.497, 6.789], [2.461, 7.602, 8.741], [0.262, 4.228, 12.928], [6.526, 1.433, 5.698], [0.597, 7.185, 13.088], [8.234, 2.994, 7.451], [7.702, 9.841, 10.697], [9.153, 5.465, 6.721], [4.558, 5.339, 11.552], [6.22, 1.093, 12.716], [6.089, 9.77, 6.932], [6.664, 0.273, 11.43], [8.474, 8.425, 12.892], [8.081, 5.749, 9.04], [0.163, 9.762, 11.082], [1.424, 4.245, 11.825], [5.876, 3.805, 6.312], [0.536, 3.762, 14.461], [10.073, 8.284, 12.283], [5.973, 5.658, 10.829], [2.275, 3.918, 10.504], [10.291, 7.312, 8.034], [7.688, 7.738, 7.509], [4.943, 3.433, 7.623], [2.93, 6.225, 18.513], [8.811, 6.591, 7.842], [9.366, 3.856, 6.569], [3.839, 0.305, 6.267], [3.811, 8.507, 10.932], [5.399, 0.698, 6.664], [3.12, 2.599, 10.858], [7.715, 4.881, 12.868], [8.633, 4.908, 15.419], [3.512, 8.656, 13.841], [7.738, 5.658, 14.275], [8.031, 3.502, 12.119], [5.242, 8.067, 8.722], [7.608, 3.651, 10.564], [10.317, 5.788, 12.915], [3.756, 8.474, 9.293], [8.5, 3.417, 5.179], [6.584, 8.789, 8.099], [2.566, 2.299, 13.484], [0.808, 7.394, 14.668], [1.533, 9.385, 7.119], [3.312, 3.668, 7.412], [7.314, 9.8, 9.148], [8.434, 9.839, 13.613], [0.505, 9.265, 9.511], [5.182, 1.82, 7.854], [6.053, 10.383, 15.634], [7.228, 2.336, 12.884], [3.663, 2.583, 12.4], [1.046, 8.33, 8.297], [1.021, 0.017, 12.158], [8.441, 9.752, 22.286], [4.943, 0.688, 23.813], [10.495, 6.481, 18.145], [8.388, 0.218, 18.557], [9.974, 9.287, 18.107], [4.783, 5.321, 18.32], [6.807, 9.185, 18.244], [4.984, 9.368, 20.24], [10.131, 2.849, 19.438], [10.189, 5.62, 22.005], [1.437, 4.501, 22.29], [3.191, 0.364, 22.002], [3.19, 5.611, 21.995], [4.117, 5.978, 16.257], [10.191, 0.369, 21.994], [8.405, 6.92, 19.635], [10.465, 8.162, 16.335], [6.691, 7.087, 23.387], [1.439, 0.686, 23.815], [3.24, 0.951, 18.362], [3.194, 7.982, 19.68], [1.437, 3.128, 23.764], [6.675, 1.295, 18.338], [6.671, 4.202, 18.15], [4.936, 3.13, 23.768], [8.392, 5.462, 18.111], [3.189, 3.086, 21.808], [6.246, 5.695, 14.823], [6.659, 2.849, 19.682], [8.438, 5.94, 23.821], [1.756, 8.832, 16.978], [1.33, 4.228, 19.923], [1.351, 7.012, 20.268], [4.056, 8.792, 18.007], [10.19, 8.343, 21.808], [6.69, 8.341, 21.804], [6.604, 7.876, 19.801], [10.191, 7.09, 23.392], [4.94, 5.938, 23.81], [4.934, 6.785, 19.908], [10.191, 3.093, 21.807], [8.562, 4.316, 19.94], [3.191, 7.085, 23.383], [3.19, 8.337, 21.799], [10.192, 1.836, 23.388], [6.692, 0.368, 21.996], [6.691, 1.834, 23.392], [1.309, 0.216, 18.015], [8.481, 1.745, 19.948], [8.442, 0.686, 23.814], [1.44, 9.751, 22.286], [3.191, 1.834, 23.392], [10.178, 8.067, 19.728], [4.878, 4.176, 20.109], [8.44, 8.382, 23.76], [3.197, 2.615, 19.703], [4.94, 8.379, 23.757], [8.442, 3.128, 23.762], [4.94, 4.497, 22.289], [6.691, 5.616, 21.998], [8.441, 4.503, 22.292], [5.767, 8.758, 15.765], [4.951, 1.627, 20.057], [8.485, 9.476, 20.197], [1.443, 8.38, 23.758], [4.942, 9.751, 22.286], [1.328, 1.721, 19.642], [5.023, 0.085, 18.605], [1.442, 5.939, 23.816], [1.532, 9.471, 19.836], [6.685, 3.089, 21.811], [9.737, 3.87, 17.542], [2.016, 1.354, 16.239], [9.726, 3.536, 15.71], [6.45, 6.636, 17.893], [7.598, 0.025, 16.237], [4.485, 4.047, 12.584], [10.035, 1.279, 17.981], [6.93, 7.996, 16.859], [9.47, 1.895, 15.07], [1.064, 1.212, 14.286], [3.562, 8.057, 15.942], [8.195, 7.206, 13.897], [1.352, 5.746, 19.055], [3.667, 3.45, 17.917], [8.548, 7.414, 16.648], [4.466, 3.197, 15.403], [8.857, 0.267, 15.035], [4.8, 4.826, 15.122], [3.641, 2.142, 16.532], [6.124, 0.347, 14.129], [9.619, 3.249, 12.299]]}, "structure_after_r2SCAN": {"cell_angstrom": [10.5, 10.5, 29.0], "elements": "O O Si O Si Si Si O O O O Si O O O O O O O Si O Si O Si O Si Si O O Si O Si O O O O O Si O O Si O Si Si O O Si O O O O Si Si O O O Si O Si O O O O O O O O Si O Si Si O Hf O O Hf O Hf O O Hf O Hf O O O O O Hf Hf O O Hf O O O O Hf O O Hf O O O O O O O Hf Hf O O O O Hf O Hf O Hf Hf O O Hf Hf Hf O O Hf O O Hf O Hf O O O O Hf O Hf O O O O O Al O O O O Al O Lu Lu O Al O O O Al Al Al O O", "tags": "01110001101101101001010101101101101111000100010111111011000110001001110122111111122221211221121121211211112212212122222112221121222221112211212111111111111111111111", "positions_angstrom": [[1.367, 3.552, 9.21], [3.471, 5.24, 10.337], [6.919, 4.782, 9.727], [5.276, 2.097, 12.159], [2.68, 0.043, 7.415], [1.785, 3.06, 7.714], [7.221, 2.867, 6.099], [4.37, 6.757, 12.482], [9.095, 10.318, 10.898], [1.906, 1.447, 7.647], [7.623, 8.168, 11.284], [3.354, 8.022, 12.303], [5.672, 4.278, 8.802], [10.446, 9.639, 15.01], [1.926, 7.332, 11.898], [3.459, 10.0, 8.761], [4.99, 0.442, 16.195], [0.466, 3.497, 6.789], [2.461, 7.602, 8.741], [0.358, 4.161, 12.609], [6.526, 1.433, 5.698], [0.591, 6.99, 12.698], [8.234, 2.994, 7.451], [7.614, 9.698, 10.688], [9.153, 5.465, 6.721], [4.584, 5.474, 11.531], [6.37, 1.031, 12.502], [6.089, 9.77, 6.932], [6.363, -0.076, 11.347], [8.439, 8.138, 12.681], [8.081, 5.749, 9.04], [0.054, 9.634, 11.034], [1.755, 4.173, 11.835], [5.876, 3.805, 6.312], [0.471, 3.936, 14.182], [10.056, 8.178, 12.041], [6.078, 5.529, 10.926], [2.429, 3.951, 10.4], [10.291, 7.312, 8.034], [7.688, 7.738, 7.509], [4.943, 3.433, 7.623], [3.042, 5.977, 18.077], [8.811, 6.591, 7.842], [9.366, 3.856, 6.569], [3.839, 0.305, 6.267], [3.82, 8.656, 10.888], [5.399, 0.698, 6.664], [3.393, 2.696, 10.697], [7.961, 4.332, 12.836], [8.598, 4.649, 15.343], [3.269, 8.831, 13.68], [7.796, 5.334, 14.076], [8.334, 3.141, 11.832], [5.242, 8.067, 8.722], [7.678, 3.504, 10.394], [10.336, 5.66, 12.233], [3.756, 8.474, 9.293], [8.5, 3.417, 5.179], [6.584, 8.789, 8.099], [2.759, 2.003, 13.233], [0.76, 7.05, 14.276], [1.533, 9.385, 7.119], [3.312, 3.668, 7.412], [7.314, 9.8, 9.148], [8.29, 9.516, 13.448], [0.505, 9.265, 9.511], [5.182, 1.82, 7.854], [6.17, 10.248, 15.315], [7.848, 1.744, 12.505], [3.821, 2.682, 12.293], [1.046, 8.33, 8.297], [1.038, -0.155, 12.013], [8.558, 9.525, 21.836], [5.06, 0.46, 23.363], [10.628, 6.269, 17.669], [8.518, 0.004, 18.153], [10.08, 9.049, 17.69], [4.889, 5.064, 17.862], [6.931, 8.966, 17.8], [5.119, 9.089, 19.821], [10.252, 2.614, 19.055], [10.306, 5.393, 21.554], [1.554, 4.274, 21.84], [3.308, 0.137, 21.552], [3.306, 5.384, 21.545], [4.126, 5.73, 15.783], [10.308, 0.142, 21.544], [8.502, 6.677, 19.137], [10.571, 7.868, 15.982], [6.808, 6.86, 22.936], [1.556, 0.459, 23.364], [3.331, 0.575, 18.188], [3.303, 7.71, 19.262], [1.553, 2.901, 23.314], [6.808, 1.086, 17.953], [6.78, 3.971, 17.704], [5.053, 2.902, 23.318], [8.473, 5.199, 17.614], [3.306, 2.858, 21.358], [6.27, 5.481, 14.437], [6.797, 2.636, 19.257], [8.555, 5.712, 23.37], [1.864, 8.571, 16.6], [1.438, 4.007, 19.5], [1.449, 6.754, 19.818], [4.204, 8.532, 17.617], [10.306, 8.115, 21.357], [6.807, 8.114, 21.353], [6.704, 7.627, 19.352], [10.308, 6.863, 22.942], [5.057, 5.711, 23.359], [5.049, 6.516, 19.466], [10.308, 2.866, 21.356], [8.638, 4.069, 19.515], [3.308, 6.857, 22.933], [3.307, 8.11, 21.349], [10.309, 1.609, 22.938], [6.809, 0.141, 21.546], [6.808, 1.607, 22.942], [1.434, -0.031, 17.695], [8.61, 1.497, 19.557], [8.558, 0.459, 23.364], [1.557, 9.524, 21.835], [3.308, 1.607, 22.942], [10.268, 7.815, 19.297], [4.985, 3.936, 19.654], [8.557, 8.154, 23.31], [3.328, 2.337, 19.306], [5.056, 8.152, 23.307], [8.559, 2.901, 23.312], [5.057, 4.269, 21.839], [6.808, 5.388, 21.548], [8.558, 4.276, 21.842], [5.908, 8.613, 15.335], [5.108, 1.399, 19.691], [8.595, 9.224, 19.76], [1.559, 8.153, 23.308], [5.058, 9.523, 21.836], [1.421, 1.487, 19.285], [5.164, -0.127, 18.263], [1.559, 5.712, 23.366], [1.616, 9.212, 19.454], [6.802, 2.862, 21.361], [9.914, 3.631, 17.191], [2.238, 1.067, 15.982], [9.86, 3.316, 15.393], [6.502, 6.411, 17.409], [7.721, -0.02, 15.842], [4.308, 4.304, 12.702], [10.167, 1.046, 17.58], [7.019, 7.782, 16.428], [9.801, 1.667, 14.687], [1.394, 0.665, 14.029], [3.683, 7.846, 15.651], [8.304, 6.814, 13.549], [1.459, 5.5, 18.595], [3.789, 3.141, 17.5], [8.628, 7.207, 16.215], [4.63, 2.973, 14.982], [9.026, 0.089, 14.66], [4.778, 4.615, 14.582], [3.819, 1.947, 16.099], [5.975, 0.364, 13.882], [9.949, 3.086, 11.797]]}, "run_times": ["melt and quench of 2 cells with the learned potential PET-MAD, 64 runs (164 atoms): 2,126 to 6,002 s each on 4 vCPUs (AMD EPYC, Intel Xeon).", "r²SCAN relaxation, 128 runs (164 atoms): 113 to 1,000 s each on 16 vCPUs (AMD EPYC, Intel Xeon).", "HSE06 single point, 4 runs (164 atoms): 379 to 558 s each on 16 vCPUs (AMD EPYC)."]}